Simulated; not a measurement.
{"formula": "Sr2Bi2Se5", "space_group": "P-3m1", "property": "relaxed structure and formation energy", "method": {"name": "r²SCAN+rVV10", "program": "dft", "known_error": "On layered crystals in our tests, it missed measured formation enthalpies by 0.08 eV per atom and volumes by 1.9% on average. Its competing phases and elements may have used one too. Put on one zero, their energies agreed within 0.13 meV per atom in nine of ten, but about one magnetic run in fifty ended in another state."}, "notes": ["A learned potential took the relaxation's first steps, and DFT finished it. No distortion of lower symmetry was looked for, except any that an order of spins or orbitals brings, so the crystal may be unstable against one.", "The values with spin–orbit coupling rest on a further run, with no atom moved. All the others leave it out. In our tests on four compounds of Pb, formation energies lay 0.12 eV per atom below measured enthalpies on average without the coupling, and 0.03 below with it.", "The hull is built from a list of measured and predicted phases of these elements, in the same method. Most of those were relaxed by a learned potential and then loosely by DFT, which in a few left the potential's cell as it was.", "Without spin–orbit coupling, which lowers free atoms of Tl, Pb, Bi and Po, the cohesive energy is too high.", "A label such as Se1 counts that element's sites, in the structure's order.", "The formation energy is relative to fcc Sr (ferromagnetic in r²SCAN+rVV10, unlike the real metal; the moments lower that metal by about 8 meV per Sr atom), rhombohedral Bi and trigonal Se.", "Our list of phases has no other structure of this formula, so none was compared.", "Its two gaps alone don't show whether spin–orbit coupling has inverted the bands.", "Without spin–orbit coupling, the gap in r²SCAN+rVV10 of a compound of Pb, Bi or Po can be far wider than the real one, as it is in PbTe and Bi₂Te₃.", "With spin–orbit coupling a gap in r²SCAN+rVV10 is usually too narrow, unless the bands are inverted, so it needn't be nearer the real one than the gap without."], "values": {"formation_energy_eV_per_atom": -1.274, "energy_above_hull_meV_per_atom": 36, "cohesive_energy_eV_per_atom": 3.77, "band_gap_eV": 0.96, "gap_is_direct": true, "least_direct_gap_eV": 0.96, "density_g_per_cm3": 6.15, "volume_Å3_per_atom": 29.66, "magnetic_order": "none", "formation_energy_with_spin_orbit_eV_per_atom": -1.215, "band_gap_with_spin_orbit_eV": 0.38, "least_direct_gap_with_spin_orbit_eV": 0.38, "dimensions_of_bonding": 2, "is_polar": false, "nearest_neighbours_Å": {"Bi–Se": 2.87, "Sr–Se": 3.08}, "neighbours": {"Sr": "6 Se at 3.08 Å [SrSe₆ octahedron]", "Bi": "6 Se (3 at 2.87 and 3 at 3.12 Å) [BiSe₆ octahedron, angles 86 to 96°]", "Se1": "6 Sr at 3.08 Å", "Se2": "3 Bi at 2.87 Å", "Se3": "3 Sr at 3.08 Å and 3 Bi at 3.12 Å"}, "lowest_mixture_of_other_formulas": [{"formula": "Sr4Bi6Se13", "space_group": "P2_1/m", "share_of_atoms": 0.852, "formation_energy_eV_per_atom": -1.122, "structure_is_from": "the Materials Project"}, {"formula": "SrSe", "space_group": "Fm-3m", "share_of_atoms": 0.148, "formation_energy_eV_per_atom": -2.388, "structure_is_from": "the Materials Project"}], "energy_above_that_mixture_meV_per_atom": 36}, "structure": {"cell": {"a": 4.27, "c": 16.909}, "sites": [["Sr", "2d", "1/3", "2/3", 0.1094], ["Bi", "2c", 0, 0, 0.3316], ["Se", "1a", 0, 0, 0], ["Se", "2d", "1/3", "2/3", 0.4189], ["Se", "2d", "1/3", "2/3", 0.7819]], "relaxed_in": "r²SCAN+rVV10", "before_relaxation": {"source": "a calculated one, made by putting other elements into a structure from the Materials Project or the Crystallography Open Database and relaxing it with the learned potential PET-OMat", "space_group": "P-3m1", "cell": {"a": 4.323, "c": 17.38}, "sites": [["Sr", "2d", "1/3", "2/3", 0.1072], ["Bi", "2c", 0, 0, 0.3238], ["Se", "1a", 0, 0, 0], ["Se", "2d", "1/3", "2/3", 0.4092], ["Se", "2d", "1/3", "2/3", 0.7865]]}}, "notes_on_the_results": {"notes": ["Through its 6 Se, Sr shares edges with 9 Sr and 3 Bi, and corners with 3 Sr (Sr–Se–Sr 180°) and 3 Bi. Through its 6 Se, Bi shares edges with 3 Sr and 6 Bi, and corners with 3 Sr.", "The strongest bonds, judged by their lengths, form layers, and the shortest contact between those is Se–Se at 3.69 Å.", "The relaxed crystal is itself among the listed phases, one from OQMD.", "No moments survive from a start with parallel spins.", "The band gap is direct, at Γ."]}, "run_times": {"relaxation_and_ground_state": ["The learned potential PET-MAD, first guess at the structure, which DFT may not use (9 atoms): 11 s on 4 vCPUs (AMD EPYC).", "r²SCAN+rVV10 single point, 2 runs (9 atoms): 12 s (72 k-points) and 18 s (36 k-points, spin-polarised) on 4 vCPUs (Intel Xeon).", "r²SCAN+rVV10 relaxation, 2 runs (9 atoms): 17 s (36 k-points, 7 steps) and 33 s (98 k-points, 5 steps) on 4 vCPUs.", "r²SCAN+rVV10 relaxation (9 atoms, 225 k-points, 2 steps): 6 s on 16 vCPUs (AMD EPYC).", "r²SCAN+rVV10 single point with band energies (9 atoms, 144 k-points, bands at 95 k-points): 9 s on 16 vCPUs (AMD EPYC).", "r²SCAN+rVV10 single point with band energies (9 atoms, 144 k-points, bands at 4 k-points): 15 s on 4 vCPUs (Intel Xeon Platinum 8259CL).", "r²SCAN+rVV10+SOC single point with band energies (9 atoms, 72 k-points, bands at 8 k-points): 6 s on 16 vCPUs (AMD EPYC).", "r²SCAN+rVV10+SOC single point with band energies (9 atoms, 72 k-points, with a search for the band edges over many further k-points): 3 s on one H100 GPU.", "Together these used 13 vCPU-minutes and 3 s of an H100."]}}